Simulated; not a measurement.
{"formula": "Ba5Sr12Ca", "space_group": "Cmmm", "property": "Bader charges", "method": {"name": "r²SCAN, with Bader's analysis of the density", "program": "our DFT code", "known_error": "In our tests on over 100 crystals, our DFT code's and VASP's mean charges of an element differed by 0.01 e in the median, and by about 0.3 e at most, in perchlorates, where our DFT code's match a calculation with all the electrons."}, "notes": ["Sites are numbered by element in the order of the structure's list, and are given only where an element's atoms differ by 0.05 e or more.", "A Bader charge is not an oxidation state: in a salt it's usually smaller, and in an alloy it also counts how the atoms share the space.", "Our own script averages the atoms' charges, and gives any maximum of the density on a bond between two like atoms of a non-metal or metalloid to those atoms.", "Electrons between the atoms, as in an electride, count as an atom's unless the density has a maximum there."], "caution": "The crystal's structure or ground state is in some doubt; see the notes after the results.", "values": {"mean_charges_e": {"Ba": 0.36, "Sr": -0.07, "Ca": -0.96}, "charges_of_unlike_sites_e": {"Ba1": 0.4, "Ba2": 0.35, "Ba3": 0.37, "Sr1": 0.24, "Sr2": -0.26, "Sr3": -0.24, "Sr4": 0.03}, "mean_basin_volumes_Å3": {"Ba": 54.1, "Sr": 59.0, "Ca": 74.5}}, "structure": {"cell": {"a": 14.889, "b": 20.613, "c": 6.864}, "sites": [["Ba", "2a", 0, 0, 0], ["Ba", "4i", 0, 0.3334, 0], ["Ba", "4j", 0, 0.1638, 0.5], ["Sr", "4g", 0.3381, 0, 0], ["Sr", "4h", 0.1767, 0, 0.5], ["Sr", "8p", 0.173, 0.1657, 0], ["Sr", "8q", 0.1657, 0.335, 0.5], ["Ca", "2c", 0.5, 0, 0.5]], "relaxed_in": "r²SCAN", "starting_structure": "a calculated one from the Alexandria database"}, "ground_state": {"method": "r²SCAN", "program": "our DFT code", "energy_above_hull_meV_per_atom": 7, "magnetic_order": "antiferromagnetic"}, "notes_on_the_results": {"notes": ["The remaining notes are on the crystal's structure and ground state.", "Only some starts reach its moments, and DFT often gives such a metal moments that the real one lacks, so this one's may not be real.", "In its magnetic order, a distortion strains the crystal by up to 0.2% and shifts atoms by up to 0.03 Å, which is averaged out in the structure that is given."]}, "run_times": {"this_property": ["Our DFT code, r²SCAN single point with Bader charges, with its SCF unconverged (36 atoms, 120 k-points, spin-polarised): 2.0 h on 16 vCPUs (AMD EPYC).", "Our DFT code, r²SCAN single point with Bader charges (36 atoms, 120 k-points, spin-polarised): 1.7 h on 32 vCPUs (Intel Xeon).", "Together these used 86 vCPU-hours."]}}